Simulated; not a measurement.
{"formula": "La2Rh3Sb2", "space_group": "I2_13", "property": "orbital make-up of the electronic states", "method": {"name": "r²SCAN, with Löwdin's projections of the states", "program": "our DFT code", "known_error": "In our tests on 61 crystals, our DFT code and VASP agreed within 0.05 eV on a centre and 1 point on a share nine times in ten, but another choice of orbitals often changes a share by 10 to 60% of itself, and typically moves a centre by 0.1 eV, or by 0.3 for an early metal's d and 0.7 for a metal's p."}, "notes": ["Our DFT code projects the states on free atoms' orbitals, made orthogonal by Löwdin's method, and our own script averages over energy, so counts and shares are approximate.", "A shell's centre is the mean energy of the middle 80% of its filled states, over all its element's atoms, and its marks are the means around their 10% and 90% points. Its count includes its share of the bonds, so a formally empty shell has one too.", "Energies are from the Fermi level, and states are counted down to −12 eV, or −17 for La 5d, Sb 5s and Sb 5p. A shell may have gaps between its marks, so its centre is a mean and needn't be a level. Weight in a distant band can pull a mark far out, and the centre too.", "Densities of states are of both spins, and are converged to about 5%, except beside narrow peaks and in dips. Those at the Fermi level are averaged over about 0.1 eV, so beside a steep edge they take in its tail.", "The rest of the states lies in shells that aren't named, such as most elements' outer s, or in no orbital, as between the atoms. Most metals' empty p shells aren't projected on, so their neighbours' counts and shares take in part of that weight.", "The d shell of La is wide enough to take in part of the neighbours' states, so its weight in the filled states and at the Fermi level can be too high.", "The f shell of La is empty in the free atom, so its count is mixed in from other states, and its weight in the filled states and at the Fermi level depends much on the projection.", "These states are calculated without spin–orbit coupling, which would split Sb 5p."], "values": {"filled_shells": {"La 5d": {"electrons_per_atom": 2.0, "centre_eV": -2.56, "lower_mark_eV": -5.9, "upper_mark_eV": -0.7}, "La 4f": {"electrons_per_atom": 0.2, "centre_eV": -1.89, "lower_mark_eV": -3.6, "upper_mark_eV": -0.5}, "Rh 4d": {"electrons_per_atom": 8.4, "centre_eV": -2.37, "lower_mark_eV": -4.0, "upper_mark_eV": -1.1}, "Sb 5s": {"electrons_per_atom": 1.6, "centre_eV": -9.5, "lower_mark_eV": -10.2, "upper_mark_eV": -5.4}, "Sb 5p": {"electrons_per_atom": 3.5, "centre_eV": -2.81, "lower_mark_eV": -4.7, "upper_mark_eV": -0.7}}, "states_at_the_fermi_level_per_eV_per_atom": 0.42, "mean_states_per_eV_per_atom_in_ranges_from_the_fermi_level": {"−1.5 to 0 eV": 0.83, "−0.3 to 0 eV": 0.49, "0 to 0.3 eV": 0.39, "0 to 1.5 eV": 0.47}, "shares_at_the_fermi_level_percent": {"Rh 4d": 35, "Sb 5p": 29, "La 5d": 22, "La 4f": 3, "Sb 5s": 1, "the rest": 10}, "states_at_the_fermi_level_per_eV_per_atom_of_its_element": {"La 5d": 0.33, "La 4f": 0.043, "Rh 4d": 0.34, "Sb 5s": 0.016, "Sb 5p": 0.43}}, "structure": {"cell": {"a": 8.726}, "sites": [["La", "8a", 0.0046, 0.0046, 0.0046], ["Rh", "12b", 0.2226, 0, 0.25], ["Sb", "8a", 0.2882, 0.2882, 0.2882]], "relaxed_in": "r²SCAN", "starting_structure": "a calculated one from the Alexandria database"}, "ground_state": {"method": "r²SCAN", "program": "our DFT code", "energy_above_hull_meV_per_atom": 24, "magnetic_order": "none"}, "notes_on_the_results": {"notes": ["Within 1.5 eV of the Fermi level the density of states, per eV and atom and averaged over about 0.1 eV, is highest (1.49) at −1.10 eV. Within 1.5 eV of the Fermi level it is lowest (0.30) at −0.35 eV."]}, "run_times": {"this_property": ["Our DFT code, r²SCAN single point with density of states (14 atoms, 6×6×6 k-mesh, 11×11×11 k-mesh for the density of states): 50 s on 16 vCPUs (AMD EPYC)."]}}